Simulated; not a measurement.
{"formula": "BaS", "space_group": "Fm-3m", "property": "relaxed structure and ground state", "method": {"name": "r²SCAN+D3", "program": "dft", "in_general": "The crystal is relaxed with density functional theory in a plane-wave PAW code, using r²SCAN+D3, with spin. That is r²SCAN, a meta-GGA functional, with the D3(BJ) correction for dispersion forces. DFT starts from a learned potential's guess (PET-MAD or PET-OMat) where that lies near the starting structure, and from the starting structure too where the guess goes far. A few collinear magnetic orders are tried wherever a moment survives, and the relaxation keeps the starting symmetry unless such an order lowers it. All this is at 0 K, for perfectly ordered crystals, without zero-point energy, spin–orbit coupling or a Hubbard U. D3 adds an attraction between pairs of atoms, whose strength goes by their elements and their numbers of neighbours. It is used with Becke–Johnson damping and without its three-body term. D4 has one, but its pair terms differ too, since they depend on charges and have other fitted numbers. In the binding between layers, chains or molecules, that difference outweighed the triples in about half of 38 crystals that we compared. For some elements the pairs' strength can change abruptly with the number of neighbours, which put steps of up to 75 meV per atom in the energies of their measured crystals as we scaled the cells. Such steps turned up with Cr, Mn, Fe, Co, Ni, Ge, Mo, Tc, Ru, Pd, In, Sn, W, Re, Tl and Pb, though seldom with some of them."}, "structure": {"cell": {"a": 6.393}, "sites": [["Ba", "4a", 0, 0, 0], ["S", "4b", 0.5, 0.5, 0.5]], "relaxed_in": "r²SCAN+D3", "starting_structure": "a measured one from the Crystallography Open Database", "before_relaxation": {"space_group": "Fm-3m", "cell": {"a": 6.388}, "sites": [["Ba", "4a", 0, 0, 0], ["S", "4b", 0.5, 0.5, 0.5]]}}, "values": {"volume_Å3_per_atom": 32.66, "density_g_per_cm3": 4.31, "formation_energy_eV_per_atom": -2.46, "band_gap_eV": 2.56, "least_direct_gap_eV": 2.66, "magnetic_order": "none"}, "measured": ["Measured at an unlisted temperature: a = 6.388 Å (Wyckoff, Crystal Structures, volume 1, 1963; COD 9008600). The relaxed volume is 0.2% larger."], "notes_on_the_results": {"notes": ["Relaxed BaS: space group Fm-3m, 2 atoms in the primitive cell, 32.66 Å³ per atom, 4.31 g/cm³", "Neighbours: Ba has 6 S at 3.20 Å [BaS₆ octahedron]. S has 6 Ba at 3.20 Å.", "Formation energy: −2.460 eV per atom, from bcc Ba (space group Im-3m) and orthorhombic S₈ (space group Fddd).", "Magnetism: no moments survive from a start with parallel spins.", "Band gap (r²SCAN+D3): 2.56 eV, indirect, from Γ to X. The least direct gap is 2.66 eV, at X."]}, "run_times": {"this_calculation": ["r²SCAN+D3 single point, 2 runs (2 atoms): 4 s (8×8×8 k-mesh) and 9 s (5×5×5 k-mesh, spin-polarised) on 4 vCPUs (Intel Xeon).", "r²SCAN+D3 relaxation (2 atoms, 5×5×5 k-mesh, 4 steps): 7 s on 4 vCPUs (Intel Xeon).", "r²SCAN+D3 single point with band energies, 3 runs (2 atoms, 5×5×5 k-mesh): from 1 s (bands at 6 k-points) to 3 s (bands at 12 k-points) on 4 vCPUs (Intel Xeon), summing to 6 s.", "s-dftd3, D3 dispersion energies at several volumes (2 atoms): 1 s on 4 vCPUs (AMD EPYC).", "Together these used 1.8 vCPU-minutes."]}}